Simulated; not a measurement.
{"material": "amorphous SiO₂/largely crystalline HfO₂ with an oxide layer of 50% Al and 50% Tm", "family": "dipole layers between amorphous silica and largely crystalline hafnia", "design": {"dopant": "Tm", "codopant": "Al", "share": 50}, "added_cations_1e14_per_cm2": {"Al": 3.63, "Tm": 3.63}, "method": "Learned potentials made this structure. NEP89 quenched the two films, and PET-MAD relaxed them, and then, with every mass set to 25 u, melted the middle of the stack at 5000 K, held it at 3200 K for 4.5 ps, cooled it to 1400 K in 9 ps and then to 100 K, and relaxed it. r²SCAN in our DFT code at 500 eV (PAW, Γ point, dipole correction) then relaxed it for up to 12 steps, towards 0.12 eV/Å. Atoms tagged 0 stayed where the potentials put them, and those tagged 2 moved as one body. The undoped stacks' and crystalline oxides' values were calculated beforehand in our DFT code, with the same PAW files. A threshold shift is the vacuum step of a blank, which is the same stack with a layer of HfO₂, less this stack's. The learned potential is poor for open 4f shells, so it melted Lu in place of Tm, and only the DFT relaxation tells the two apart. There Tm is trivalent, with its 4f electrons held in the core, so their levels are left out of the gap.", "check_against_measurements": "This method missed its check: for six elements, differences between mean shifts were 0.32 V off, where 0.25 was allowed and predicting no change gives 0.44. That supports a large change's direction, and not its size. The other quantities are unchecked. Measured with Al alone, in other stacks: +40 mV for each 10¹⁴/cm² (Suarez-Segovia et al., IEEE Electron Device Letters), and +0.12 V for 0.56 nm of its oxide (Zheng et al., IEEE Transactions on Electron Devices, 2022). No measured shift was compared for Tm.", "limits": "There is no silicon channel, gate metal or fixed charge, and the layer was put at the interface by hand. The potentials have no explicit long-range electrostatics. PET-MAD's energies favour large dipoles more than r²SCAN's do, so it probably exaggerates differences between layers. The slab's free faces can set its gap. The melt's height is fixed by an assumed volume for each oxide, which the added thickness mostly repeats.", "note": "This is one small glass. Its step scatters from glass to glass by 0.6 to 1.2 V, depending on the layer, so only the mean of many is a prediction. A state's shares are as our DFT code divides it among the atoms, and another division would give other shares.", "caution": "Some of these results are doubtful; see the notes after them.", "zero_of_the_shifts": "The blank only adds HfO₂ to HfO₂, which should shift nothing, yet its vacuum step lies 0.26 ± 0.05 V from that of the stack with no layer, for an unknown cause. So the zero of these shifts is unsure by about that much, and those from the blank were mostly more negative than the measured ones. This layer's mean shift is negative from the blank and positive from the stack with no layer, so the calculation doesn't show which way it moves a threshold.", "threshold_shift_of_all_cells_V": {"mean": -0.088, "standard_error": 0.086, "cells": 127, "mean_from_the_stack_with_no_layer": 0.173}, "r2SCAN": {"vacuum_step_hafnia_less_silica_eV": 0.116, "slab_gap_eV": 4.029, "highest_filled_state_shares": {"Si": 0.0, "O": 0.95, "Hf": 0.05, "Al": 0.0, "Tm": 0.0}, "lowest_empty_state_shares": {"Si": 0.32, "O": 0.66, "Hf": 0.0, "Al": 0.0, "Tm": 0.01}, "threshold_shift_V": -1.364, "largest_force_left_eV_per_angstrom": 0.094, "dopants": {"Al": {"effective_coordination_number": 4.48, "oxygen_bond_angstrom": 1.835, "share_of_its_oxygens_on_Si": 0.37, "share_of_its_oxygens_on_Hf": 0.68}, "Tm": {"effective_coordination_number": 6.04, "oxygen_bond_angstrom": 2.256, "share_of_its_oxygens_on_Si": 0.45, "share_of_its_oxygens_on_Hf": 0.73}}, "Si_O_Si_bridges": 40, "oxygens_on_one_Si": 15, "O_O_bonds": 0}, "structure_from_the_learned_potentials": {"cell_angstrom": [10.5, 10.5, 29.0], "elements": "Si O O O O O O Si O Si O O Si O Si Si O O O O O O O Si O Si Si Si O Si O O Si O Si O O O Si Si O O O O O O Si Si O O O O O O Si Si O O O O O Si Si O O O O Si O Si O Si Hf O O Hf O O Hf Hf Hf O O Hf O O Hf O O O O O O Hf Hf O O Hf O O O O O O O O Hf O O Hf O O Hf Hf O O Hf O O O O O O Hf O Hf O O O Hf O O O Hf Hf Hf Hf O O O O O Hf Hf O O O Al Al O O Tm Al O O O Tm O Al O O Tm O Tm", "tags": "11101010101011101001100101010110001111101001011000011100110100110100000121111222111222112121221211121112111222122122121122212111121221212121222211111111111111111111", "positions_angstrom": [[7.156, 4.823, 12.289], [2.285, 8.842, 12.155], [0.713, 3.884, 11.966], [4.388, 4.452, 6.311], [1.661, 5.715, 13.778], [7.135, 4.186, 6.244], [1.599, 1.625, 12.959], [8.097, 5.47, 6.619], [6.767, 6.365, 12.566], [2.338, 1.19, 6.055], [6.015, 1.256, 10.053], [5.652, 2.505, 7.688], [5.719, 7.898, 9.848], [7.137, 6.795, 9.919], [8.543, 4.836, 14.93], [0.326, 8.301, 8.68], [8.3, 6.461, 14.864], [5.387, 7.601, 8.288], [7.51, 8.94, 7.222], [5.62, 8.597, 15.534], [3.258, 4.331, 12.186], [2.685, 3.723, 8.023], [7.8, 0.941, 7.812], [0.804, 2.333, 11.584], [9.202, 10.196, 5.666], [6.444, 9.884, 14.996], [0.176, 9.542, 5.998], [1.793, 5.079, 12.269], [9.549, 5.746, 5.918], [4.437, 1.19, 10.586], [9.774, 9.678, 17.341], [5.148, 8.707, 6.027], [6.307, 1.23, 8.46], [0.181, 9.492, 7.612], [2.918, 8.834, 10.699], [4.285, 7.822, 10.553], [9.452, 8.258, 9.586], [3.73, 10.248, 10.49], [7.344, 5.218, 9.342], [5.132, 10.328, 6.283], [8.891, 7.812, 12.077], [1.743, 5.409, 6.083], [5.978, 4.854, 8.525], [1.364, 6.348, 11.412], [0.517, 6.892, 7.89], [3.666, 2.116, 9.539], [4.423, 3.348, 12.76], [0.481, 6.482, 6.316], [0.49, 7.967, 5.53], [2.345, 2.781, 5.598], [3.814, 0.568, 5.738], [6.853, 8.963, 10.453], [1.708, 8.608, 9.562], [9.984, 1.425, 11.943], [2.765, 4.144, 6.453], [6.256, 7.944, 6.958], [7.73, 4.529, 10.734], [7.298, 0.374, 16.059], [8.501, 5.274, 8.195], [4.296, 1.842, 12.065], [6.557, 0.323, 5.62], [7.849, 10.387, 6.551], [0.013, 1.077, 13.494], [0.102, 10.014, 13.917], [1.267, 0.123, 5.426], [1.181, 2.231, 9.993], [5.297, 0.058, 7.909], [2.272, 2.344, 8.768], [1.971, 1.234, 7.639], [5.749, 4.013, 7.134], [7.004, 6.656, 6.339], [8.237, 8.036, 10.616], [9.909, 2.145, 23.139], [4.615, 0.652, 19.34], [7.052, 3.881, 19.909], [8.152, 3.939, 18.138], [9.676, 3.911, 19.659], [3.512, 3.894, 23.566], [2.069, 7.392, 22.044], [4.66, 5.642, 23.132], [3.023, 3.607, 18.038], [4.522, 7.259, 19.663], [4.16, 9.018, 17.749], [9.908, 5.644, 23.148], [5.909, 5.643, 21.547], [5.951, 0.392, 23.513], [0.282, 2.254, 19.484], [9.652, 2.437, 17.519], [8.76, 7.395, 23.574], [9.292, 5.638, 17.921], [8.763, 0.401, 23.574], [1.278, 1.146, 15.912], [8.761, 3.893, 23.569], [4.658, 9.14, 23.138], [0.731, 9.627, 15.913], [0.659, 9.138, 21.562], [6.877, 2.18, 17.957], [5.476, 5.408, 19.467], [6.772, 5.627, 17.956], [0.702, 3.896, 23.512], [3.072, 7.057, 16.176], [7.598, 3.934, 15.954], [0.553, 7.702, 15.18], [3.187, 9.141, 21.75], [9.744, 0.504, 19.506], [7.277, 9.086, 18.016], [1.34, 5.869, 15.756], [8.439, 2.145, 21.75], [0.703, 0.394, 23.512], [7.325, 7.394, 22.041], [7.093, 0.528, 19.86], [3.511, 7.392, 23.565], [9.91, 9.144, 23.149], [3.011, 7.275, 18.328], [8.438, 9.146, 21.763], [3.183, 5.643, 21.749], [8.182, 0.403, 17.998], [0.666, 2.143, 21.557], [1.771, 4.052, 19.737], [1.908, 0.15, 19.921], [0.657, 5.647, 21.56], [3.19, 2.141, 21.756], [5.952, 3.899, 23.513], [0.26, 5.719, 19.44], [3.512, 0.39, 23.569], [0.392, 9.275, 19.391], [3.894, 5.43, 18.097], [1.72, 7.427, 19.928], [9.7, 7.592, 19.442], [7.326, 0.395, 22.046], [1.828, 1.977, 18.295], [8.437, 5.646, 21.759], [5.951, 7.389, 23.508], [8.054, 7.242, 18.271], [7.322, 3.896, 22.04], [3.087, 0.359, 18.153], [4.658, 2.142, 23.145], [2.832, 9.73, 15.414], [5.912, 2.149, 21.562], [7.067, 7.269, 19.944], [0.702, 7.395, 23.522], [5.912, 9.138, 21.555], [2.074, 3.892, 22.04], [2.075, 0.391, 22.042], [7.417, 9.176, 13.915], [9.88, 2.069, 14.566], [8.228, 4.317, 13.39], [0.251, 2.743, 16.0], [5.868, 2.031, 19.629], [4.392, 3.081, 14.351], [5.344, 0.554, 14.598], [3.168, 1.248, 14.734], [3.978, 8.546, 15.976], [1.697, 9.15, 17.82], [3.994, 1.888, 16.873], [1.8, 3.842, 16.326], [6.039, 2.241, 15.879], [4.673, 3.4, 19.288], [7.711, 7.5, 13.551], [1.342, 6.076, 17.811], [5.848, 3.903, 12.301], [0.712, 7.768, 12.924], [10.085, 4.574, 15.447], [5.652, 9.163, 19.443]]}, "structure_after_r2SCAN": {"cell_angstrom": [10.5, 10.5, 29.0], "elements": "Si O O O O O O Si O Si O O Si O Si Si O O O O O O O Si O Si Si Si O Si O O Si O Si O O O Si Si O O O O O O Si Si O O O O O O Si Si O O O O O Si Si O O O O Si O Si O Si Hf O O Hf O O Hf Hf Hf O O Hf O O Hf O O O O O O Hf Hf O O Hf O O O O O O O O Hf O O Hf O O Hf Hf O O Hf O O O O O O Hf O Hf O O O Hf O O O Hf Hf Hf Hf O O O O O Hf Hf O O O Al Al O O Tm Al O O O Tm O Al O O Tm O Tm", "tags": "11101010101011101001100101010110001111101001011000011100110100110100000121111222111222112121221211121112111222122122121122212111121221212121222211111111111111111111", "positions_angstrom": [[6.816, 4.697, 12.098], [2.282, 8.685, 12.105], [0.294, 3.805, 11.71], [4.388, 4.452, 6.311], [1.352, 5.577, 13.415], [7.135, 4.186, 6.244], [1.231, 1.517, 12.7], [8.097, 5.47, 6.619], [6.474, 6.25, 12.347], [2.338, 1.19, 6.055], [5.988, 1.218, 10.051], [5.652, 2.505, 7.688], [5.695, 7.837, 9.851], [7.153, 6.767, 9.846], [8.131, 4.624, 14.726], [0.326, 8.301, 8.68], [7.855, 6.247, 14.741], [5.387, 7.601, 8.288], [7.51, 8.94, 7.222], [5.196, 8.358, 15.072], [2.874, 4.099, 11.868], [2.685, 3.723, 8.023], [7.8, 0.941, 7.812], [0.482, 2.254, 11.361], [9.202, 10.196, 5.666], [6.029, 9.668, 14.606], [0.176, 9.542, 5.998], [1.459, 4.94, 11.923], [9.549, 5.746, 5.918], [4.398, 1.078, 10.523], [9.348, 9.43, 16.911], [5.148, 8.707, 6.027], [6.307, 1.23, 8.46], [0.181, 9.492, 7.612], [2.926, 8.729, 10.664], [4.262, 7.685, 10.539], [9.458, 8.282, 9.602], [3.769, 10.109, 10.392], [7.338, 5.191, 9.31], [5.132, 10.328, 6.283], [8.738, 7.594, 12.007], [1.743, 5.409, 6.083], [5.978, 4.854, 8.525], [1.128, 6.225, 11.047], [0.517, 6.892, 7.89], [3.654, 2.04, 9.491], [4.091, 3.25, 12.538], [0.481, 6.482, 6.316], [0.49, 7.967, 5.53], [2.345, 2.781, 5.598], [3.814, 0.568, 5.738], [6.815, 8.923, 10.414], [1.708, 8.594, 9.53], [9.683, 1.279, 11.574], [2.765, 4.144, 6.453], [6.256, 7.944, 6.958], [7.592, 4.404, 10.653], [6.857, 0.128, 15.691], [8.501, 5.274, 8.195], [4.053, 1.691, 11.975], [6.557, 0.323, 5.62], [7.849, 10.387, 6.551], [-0.357, 0.868, 13.141], [-0.213, 9.789, 13.467], [1.267, 0.123, 5.426], [1.091, 2.21, 9.86], [5.297, 0.058, 7.909], [2.272, 2.344, 8.768], [1.971, 1.234, 7.639], [5.749, 4.013, 7.134], [7.004, 6.656, 6.339], [8.192, 7.995, 10.555], [9.424, 1.818, 22.711], [4.168, 0.345, 18.908], [6.566, 3.557, 19.512], [7.717, 3.616, 17.802], [9.224, 3.584, 19.289], [3.027, 3.566, 23.138], [1.584, 7.065, 21.616], [4.175, 5.315, 22.704], [2.585, 3.298, 17.621], [4.053, 6.947, 19.255], [3.734, 8.704, 17.339], [9.423, 5.317, 22.72], [5.424, 5.316, 21.119], [5.466, 0.065, 23.085], [-0.15, 1.933, 19.056], [9.243, 2.15, 17.126], [8.275, 7.068, 23.146], [8.841, 5.305, 17.53], [8.278, 0.074, 23.146], [0.833, 0.887, 15.468], [8.276, 3.566, 23.141], [4.173, 8.812, 22.71], [0.325, 9.38, 15.547], [0.174, 8.81, 21.134], [6.444, 1.874, 17.588], [5.011, 5.102, 19.045], [6.313, 5.296, 17.552], [0.218, 3.568, 23.084], [2.657, 6.786, 15.76], [7.204, 3.657, 15.67], [0.138, 7.463, 14.802], [2.702, 8.814, 21.322], [9.284, 0.191, 19.105], [6.848, 8.771, 17.58], [0.939, 5.599, 15.38], [7.954, 1.818, 21.322], [0.218, 0.067, 23.084], [6.84, 7.067, 21.612], [6.625, 0.196, 19.443], [3.026, 7.065, 23.136], [9.425, 8.816, 22.721], [2.565, 6.975, 17.922], [7.953, 8.819, 21.335], [2.698, 5.316, 21.321], [7.733, 0.087, 17.618], [0.181, 1.816, 21.128], [1.306, 3.727, 19.3], [1.441, -0.152, 19.484], [0.172, 5.32, 21.132], [2.705, 1.814, 21.327], [5.467, 3.572, 23.084], [-0.202, 5.41, 19.03], [3.027, 0.063, 23.14], [-0.07, 8.964, 18.979], [3.436, 5.128, 17.67], [1.249, 7.109, 19.503], [9.241, 7.292, 18.985], [6.841, 0.068, 21.618], [1.395, 1.665, 17.853], [7.952, 5.318, 21.331], [5.466, 7.062, 23.08], [7.596, 6.913, 17.827], [6.838, 3.568, 21.612], [2.654, 0.051, 17.732], [4.173, 1.815, 22.717], [2.442, 9.519, 15.099], [5.427, 1.822, 21.134], [6.602, 6.949, 19.5], [0.217, 7.068, 23.094], [5.427, 8.811, 21.127], [1.589, 3.565, 21.612], [1.59, 0.064, 21.613], [7.086, 8.998, 13.581], [9.42, 1.824, 14.184], [7.817, 4.124, 13.203], [-0.173, 2.468, 15.613], [5.406, 1.717, 19.219], [4.063, 2.995, 14.124], [4.947, 0.337, 14.193], [2.792, 1.042, 14.374], [3.567, 8.272, 15.57], [1.25, 8.835, 17.405], [3.567, 1.589, 16.464], [1.397, 3.547, 15.872], [5.633, 2.0, 15.532], [4.216, 3.084, 18.854], [7.428, 7.312, 13.384], [0.897, 5.765, 17.401], [5.46, 3.861, 11.974], [0.535, 7.637, 12.636], [9.69, 4.336, 15.111], [5.212, 8.836, 19.013]]}, "notes_on_the_results": {"known_limit": "Where our DFT code holds a lanthanide's 4f shell in the core, it uses pslibrary's PAW files with an added f projector. That projector was set by agreement with VASP, so a repeat in VASP isn't wholly independent. "}, "run_times": ["melt and quench of 2 cells with the learned potential PET-MAD, 64 runs (164 atoms): 3,037 to 5,929 s each on 4 vCPUs (AMD EPYC, Intel Xeon).", "r²SCAN relaxation in our DFT code, 127 runs (164 atoms): 94 to 840 s each on 16 vCPUs (AMD EPYC, Intel Xeon).", "HSE06 single point in our DFT code, 4 runs (164 atoms): 530 to 1,198 s each on 16 vCPUs (AMD EPYC, Intel Xeon)."]}